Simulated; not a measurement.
{"formula": "SrTm2O4", "space_group": "Pnma", "property": "refractive index and optical absorption", "method": {"name": "r²SCAN by independent particles, moved to HSE06's gap, without excitons, local fields, phonons or spin–orbit coupling", "program": "our DFT code"}, "notes": ["The 4f electrons of Tm are held in the core, so every transition from or to them is missing, and the real crystal can absorb light below these onsets.", "The remaining notes are on the crystal's structure and ground state.", "Tm is calculated as trivalent, with its 4f electrons held in the core, so their moment and levels are left out. Its PAW file is pslibrary's, regenerated with an added f projector that was set by agreement with VASP.", "Tm's empty 4f level may really lie below the conduction band, and narrow the gap.", "The gap in r²SCAN is usually too narrow, unless a real 4f level lies inside it."], "values": {"refractive_index_at_long_wavelengths": 1.9, "electronic_permittivity": 3.6, "refractive_index_at_589_nm": 1.93, "refractive_index_at_589_nm_by_polarisation": {"along a": 1.91, "along b": 1.94, "along c": 1.93}, "birefringence_at_long_wavelengths": 0.033, "birefringence_at_589_nm": 0.035, "abbe_number": 48, "onset_of_direct_absorption_at_1_per_μm_eV": 6.1, "onset_above_band_gap_eV": 0.72, "onset_of_direct_absorption_at_10_per_μm_eV": 6.53, "direct_absorption_at_589_nm_per_μm": 0, "efficiency_of_an_ideal_solar_cell_0.5_μm_thick_by_direct_absorption_percent": 0.0}, "structure": {"cell": {"a": 9.966, "b": 3.344, "c": 11.744}, "sites": [["Sr", "4c", 0.2467, 0.25, 0.1504], ["Tm", "4c", 0.0745, 0.25, 0.388], ["Tm", "4c", 0.0781, 0.25, 0.8907], ["O", "4c", 0.0747, 0.25, 0.5764], ["O", "4c", 0.2898, 0.25, 0.8296], ["O", "4c", 0.3773, 0.25, 0.5201], ["O", "4c", 0.4827, 0.25, 0.2834]], "relaxed_in": "r²SCAN", "starting_structure": "a measured one from the Crystallography Open Database"}, "ground_state": {"method": "r²SCAN", "program": "our DFT code", "energy_above_hull_meV_per_atom": 0, "magnetic_order_without_4f_moments": "none"}, "notes_on_the_results": {"notes": ["Every transition is moved up by 1.01 eV, which makes the least direct gap 5.39 eV, as in HSE06. That is also its band gap.", "The transition across r²SCAN's least direct gap, at Γ, is forbidden or nearly so: its Kane energy 2|p|²/m is under 0.01 eV. The first transition at that point whose mean Kane energy is 1 eV or more lies 0.77 eV higher.", "Direct absorption that is under 1 per μm, but can still matter in a thick piece, begins at the least direct gap of 5.39 eV.", "Some polarisation reaches 1 per μm at 5.95 eV, and at 6.15 eV all of them do, a spread of 0.21 eV. By axis, it is first reached at 6.15 eV along a, 6.13 eV along b and 5.95 eV along c.", "Up to 12 eV, the mean ε₂, smoothed by 0.1 eV, has a peak of 4.8 at 9.4 eV.", "The onsets share the error of HSE06's gap. In our tests on crystals other than halides to which it gave 4 to 6 eV, HSE06 missed 14 measured band gaps by 0.4 eV on average, nearly always too narrow, and 28 edges of absorption by as much, either way."], "on_the_method": {"known_error": "We have no test with 4f electrons held in the core, and in our tests on 54 other crystals with direct gaps over 1.2 eV, it missed the refractive index measured below the gap by 3% on average."}}, "run_times": {"this_property": ["Our DFT code, HSE06 single point with band energies (28 atoms, 12 k-points, bands at 4 k-points): 2.7 min on 16 vCPUs (AMD EPYC).", "Our DFT code, r²SCAN single point with independent-particle optics, 2 runs (28 atoms, 60 k-points): 43 s (1 k-point for the optics, 109 empty bands) and 12 min (144 empty bands, k·p interpolation between the k-points) on 4 vCPUs (AMD EPYC).", "Together these used 94 vCPU-minutes."]}}